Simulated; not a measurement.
{"formula": "V2WAl", "space_group": "Ama2", "property": "a calculation that gave no result", "of": {"calculation": "magnetocrystalline anisotropy", "settings": {"functional": "r2SCAN", "self-consistent": false}}, "method": {"name": "magnetocrystalline anisotropy, for the crystal as relaxed in r²SCAN", "program": "dft"}, "caution": "The crystal's structure or ground state is in some doubt; see the notes after the results.", "structure": {"cell": {"a": 4.807, "b": 6.825, "c": 6.95}, "sites": [["V", "4a", 0, 0, 0], ["V", "4b", 0.25, 0.1327, 0.3894], ["W", "4b", 0.25, 0.374, 0.1315], ["Al", "4b", 0.25, 0.257, 0.7573]], "relaxed_in": "r²SCAN", "starting_structure": "a calculated one from the Open Quantum Materials Database"}, "ground_state": {"method": "r²SCAN", "program": "dft", "energy_above_hull_meV_per_atom": 57, "magnetic_order": "ferromagnetic"}, "notes_on_the_results": {"notes": ["The anisotropy is not settled, since the spins' response to spin–orbit coupling comes out unstable. An unstable response may be the method's fault, or the calculated collinear order may be no minimum.", "The remaining notes are on the crystal's structure and ground state.", "DFT often gives a metal weak moments that the real one lacks, so this one's may not be real."]}, "run_times": {"this_calculation": ["r²SCAN single point with force-theorem magnetic anisotropy (8 atoms, 432 k-points, spin-polarised): 50 s on 16 vCPUs (AMD EPYC).", "pymatgen, Ewald sums of magnetic dipoles: 1 s on 4 vCPUs (Intel Xeon).", "r²SCAN single point with force-theorem magnetic anisotropy, stopped by an error, 3 runs (8 atoms, 432 k-points, 3,456-point k-mesh for the non-self-consistent bands, spin-polarised): 2.7 to 2.8 min each on 16 vCPUs (AMD EPYC), summing to 8.3 min.", "Together these used 2.4 vCPU-hours."]}}